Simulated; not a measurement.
{"formula": "KAs4O6(N3)", "space_group": "P6/mmm", "property": "Seebeck coefficient against doping and temperature", "of": {"carriers": "electrons"}, "method": {"name": "Boltzmann equation at a constant relaxation time, on r²SCAN's bands with spin–orbit coupling", "program": "The DFT code and BoltzTraP2 26.3.1", "known_error": "In our only tests with gaps over 1 eV in r²SCAN, on three oxides and TiCoSb, whose gaps reach 2.2 eV, it fell short of all 14 measured coefficients, typically by a third. Our checks add no k-points between the lines that a note describes, so a value can occasionally be off by several times what they show, above all where many bands cross near an edge, as in a supercell."}, "notes": ["Each mass is that of one parabolic band with as many electrons and the same conductivity or Seebeck coefficient.", "The values without an axis are for grains of all orientations side by side.", "While one sign of carrier conducts, the coefficient depends on how the relaxation time changes with energy, and not on its length. The second set of values has scattering in proportion to the density of states, which in doped crystals missed measurements by more, nearly always falling short, and sometimes had the wrong sign.", "Doping only moves the Fermi level in the static crystal's bands, which is crude at 10²¹ per cm³. Phonon drag and polarons are left out, and whether the crystal can be so doped or so heated isn't calculated.", "The remaining notes are on the crystal's structure and ground state.", "r²SCAN makes azides too stable beside N₂. So an azide can seem stable though the real one would release energy by giving off N₂.", "The gap in r²SCAN is typically 20 to 30% too narrow, by our tests."], "structure": {"cell": {"a": 5.237, "c": 9.551}, "sites": [["K", "1a", 0, 0, 0], ["As", "4h", "1/3", "2/3", 0.2714], ["O", "6i", 0.5, 0, 0.1698], ["N", "1b", 0, 0, 0.5], ["N", "2e", 0, 0, 0.3767]], "relaxed_in": "r²SCAN", "starting_structure": "a measured one from the Crystallography Open Database"}, "values": {"net_doping_per_cm3": [1e+18, 1e+19, 1e+20, 1e+21], "seebeck_coefficient_microvolt_per_K": {"300 K": [-401, -212, -64, -51], "600 K": [-505, -310, -145, -87], "900 K": [-616, -419, -240, -130]}, "seebeck_coefficient_with_scattering_by_density_of_states_microvolt_per_K": {"300 K": [-354, -170, -30, 86], "600 K": [-448, -253, -82, 40], "900 K": [-536, -339, -154, -4]}, "seebeck_coefficient_by_axis_microvolt_per_K": {"a": {"300 K": [-403, -214, -66, -10], "600 K": [-503, -308, -137, -50], "900 K": [-601, -405, -222, -101]}, "c": {"300 K": [-390, -199, -53, -162], "600 K": [-516, -324, -191, -185], "900 K": [-680, -485, -315, -204]}}, "conductivity_over_relaxation_time_1e18_per_ohm_m_s": {"300 K": [0.063, 0.63, 6.1, 17], "600 K": [0.053, 0.52, 4.2, 14], "900 K": [0.028, 0.27, 2.3, 12]}, "conductivity_over_relaxation_time_by_axis_1e18_per_ohm_m_s": {"a": {"300 K": [0.08, 0.8, 8.0, 19], "600 K": [0.067, 0.66, 5.4, 16], "900 K": [0.034, 0.34, 2.8, 12]}, "c": {"300 K": [0.03, 0.29, 2.3, 14], "600 K": [0.023, 0.23, 1.8, 12], "900 K": [0.015, 0.15, 1.3, 10]}}, "fermi_level_above_the_conduction_band_bottom_eV": {"300 K": [-0.05, 0.02, 0.15, 0.33], "600 K": [-0.17, -0.05, 0.1, 0.28], "900 K": [-0.36, -0.18, 0.01, 0.22]}, "conductivity_mass_in_electron_masses": {"300 K": [0.44, 0.45, 0.46, 1.6], "600 K": [0.53, 0.54, 0.67, 2.0], "900 K": [1.0, 1.0, 1.2, 2.4]}, "seebeck_mass_in_electron_masses": {"300 K": [0.49, 0.49, 0.47, 1.7], "600 K": [0.55, 0.55, 0.63, 1.5], "900 K": [0.86, 0.87, 0.97, 1.7]}, "highest_power_factor_over_relaxation_time_1e10_W_per_m_K2_s": {"300 K": 4.4, "600 K": 11, "900 K": 20}, "doping_at_that_power_factor_per_cm3": {"300 K": 1e+21, "600 K": 1e+21, "900 K": 1e+21}, "seebeck_coefficient_at_that_power_factor_microvolt_per_K": {"300 K": -51, "600 K": -87, "900 K": -130}, "with_a_coefficient_of_at_least_100_microvolt_per_K": {"highest_power_factor_over_relaxation_time_1e10_W_per_m_K2_s": {"300 K": 3.3, "600 K": 9.0}, "doping_at_that_power_factor_per_cm3": {"300 K": 3e+19, "600 K": 3e+20}, "seebeck_coefficient_at_that_power_factor_microvolt_per_K": {"300 K": -134, "600 K": -100}}, "gap_of_these_bands_eV": 3.35}, "ground_state": {"method": "r²SCAN", "program": "dft", "energy_above_hull_meV_per_atom": 99, "magnetic_order": "none"}, "notes_on_the_results": {"notes": ["The bands have a gap of 3.35 eV, against a gap of 3.36 eV without spin–orbit coupling.", "Within 0.3 eV of their bottom, the conduction bands have minima at Γ (one valley).", "The sums count the calculated bands' states within 1.2 eV of the band edges, with BoltzTraP2's limit on the Fermi function's argument (fd._FD_XMAX) set to 60. For the second set, our script finds the mean squared velocity at each energy in bins of 0.005 meV, on up to eight randomly shifted k-meshes.", "BoltzTraP2 interpolated the bands from 153 k-points that symmetry leaves distinct, and misses further points near the edges by about 1 meV. The crystal's lattice planes lie up to 9.6 Å apart, so each k-point near a band edge was put on a line of 16 across the zone, at right angles to those planes. As a check, the sums were repeated with lines of half as many, and with a Fourier series that is smoother from one line to the next, each time with other random shifts. That changes the given tables of Seebeck coefficients and conductivities by 1% or less, with a coefficient's size taken as at least 86 μV/K and at most 500.", "The highest power factor is sought among the dopings of 10¹⁷ to 10²¹ per cm³ that give the coefficient the carriers' own sign, and leave the Fermi level within 0.5 eV of the gap. At 300, 600 and 900 K it is still rising at one of those limits. At 300 and 600 K its coefficient is under 100 μV/K in size, so the carriers' own conduction of heat would leave a poor thermoelectric."]}, "run_times": {"this_property": ["r²SCAN+SOC single point with band energies, 3 runs (14 atoms, 75 k-points): from 4 s (bands at 9 k-points) to 30 s (bands at 72 k-points) on 16 vCPUs, summing to 49 s.", "r²SCAN+SOC single point with band energies (14 atoms, 75 k-points, bands at 90 k-points): 3.4 min on 4 vCPUs (Intel Xeon).", "BoltzTraP2, band interpolation and Boltzmann transport, 3 runs (14 atoms, 10 bands): from 14 s (153 irreducible k-points) to 17 s (93 irreducible k-points) on 4 vCPUs (AMD EPYC), summing to 46 s.", "BoltzTraP2, band interpolation and search for valleys (14 atoms, 10 bands, 69 irreducible k-points): 2 s on 4 vCPUs (Intel Xeon).", "Together these used 30 vCPU-minutes."]}}